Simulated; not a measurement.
{"series": "Responses to fields and strains: HfO2 with n Sr on cation sites and n anion vacancies, in a cell of 32 formula units, stress-free", "what_changes": "the number n", "about": "These values are gathered from the members' own records, and the series may have further members that aren't given here. A pair of members is compared in the methods that have both. The methods disagree on it if two put it in opposite orders, each by more than any stated margin, and it's otherwise too close to tell if one is within that margin. Signs are counted likewise. A percentage is null where the mean size is within the margin. Agreement between methods doesn't show that they're right.", "quantities": [{"quantity": "the polar phase's mean static permittivity", "methods_and_checks": ["DFT, for one domain at 0 K, from structures that the learned potential PET-MAD proposed. Each functional has its own relaxations. Against measurements, the static permittivity of stress-free cells in r²SCAN+rVV10 had errors of −31 to +145% (8 values) in HfO2 and its alloys and −11 to +27% (6 values) in ZrO2 and its alloys."], "members": [{"member": "n = 0 (Hf32O64)", "r²SCAN+rVV10": 20.9, "r²SCAN": 21.6, "PBEsol": 22.3, "LDA": 21.1, "HSE06": 20.8}, {"member": "n = 1 (Hf31SrO63)", "r²SCAN+rVV10": 21.0, "r²SCAN": 21.8, "PBEsol": 22.4, "LDA": 21.2, "HSE06": 21.0}, {"member": "n = 2 (Hf30Sr2O62)", "r²SCAN+rVV10": 21.2, "r²SCAN": 22.0, "PBEsol": 22.5, "LDA": 21.2, "HSE06": 21.3}, {"member": "n = 3 (Hf29Sr3O61)", "note": "In every method the polar cell lies 27 to 31% of the way from the pure phase to the tetragonal phase, so its piezoelectric constants can be far from an undistorted one's.", "r²SCAN+rVV10": 26.3, "r²SCAN": 26.6, "HSE06": 35.1}], "agreement": {"margin": 0.3, "all methods": {"on_each_member's_sign": {"agree": 4, "disagree": 0}, "on_each_pair's_order": {"agree": 3, "disagree": 0, "too_close_to_tell": 3}}, "r²SCAN against r²SCAN+rVV10": {"on_each_member's_sign": {"agree": 4, "disagree": 0}, "on_each_pair's_order": {"agree": 3, "disagree": 0, "too_close_to_tell": 3}, "mean_difference": 0.65, "mean_absolute_difference_as_percent_of_the_mean_size": 2.9, "mean_absolute_difference_in_changes_between_members_as_percent_of_their_mean_size": 9.8}, "HSE06 against r²SCAN+rVV10": {"on_each_member's_sign": {"agree": 4, "disagree": 0}, "on_each_pair's_order": {"agree": 3, "disagree": 0, "too_close_to_tell": 3}, "mean_difference": 2.2, "mean_absolute_difference_as_percent_of_the_mean_size": 10.1, "mean_absolute_difference_in_changes_between_members_as_percent_of_their_mean_size": 163.4}, "PBEsol against r²SCAN+rVV10": {"on_each_member's_sign": {"agree": 3, "disagree": 0}, "on_each_pair's_order": {"agree": 0, "disagree": 0, "too_close_to_tell": 3}, "mean_difference": 1.37, "mean_absolute_difference_as_percent_of_the_mean_size": 6.5, "mean_absolute_difference_in_changes_between_members_as_percent_of_their_mean_size": null}, "LDA against r²SCAN+rVV10": {"on_each_member's_sign": {"agree": 3, "disagree": 0}, "on_each_pair's_order": {"agree": 0, "disagree": 0, "too_close_to_tell": 3}, "mean_difference": 0.133, "mean_absolute_difference_as_percent_of_the_mean_size": 0.6, "mean_absolute_difference_in_changes_between_members_as_percent_of_their_mean_size": null}}}, {"quantity": "the polar phase's e33, in C/m²", "methods_and_checks": ["DFT, for one domain at 0 K, from structures that the learned potential PET-MAD proposed. Each functional has its own relaxations. Signs are for an axis along the polarisation, as counted from the fluorite structure. This quantity wasn't checked against measurements in HfO2 or ZrO2."], "members": [{"member": "n = 0 (Hf32O64)", "r²SCAN": -1.27, "PBEsol": -1.34, "LDA": -1.47, "HSE06": -1.3}, {"member": "n = 1 (Hf31SrO63)", "r²SCAN+rVV10": -1.39, "r²SCAN": -1.26, "PBEsol": -1.32, "LDA": -1.46, "HSE06": -1.27}, {"member": "n = 2 (Hf30Sr2O62)", "r²SCAN": -1.26, "PBEsol": -1.3, "LDA": -1.47, "HSE06": -1.23}, {"member": "n = 3 (Hf29Sr3O61)", "note": "In every method the polar cell lies 27 to 31% of the way from the pure phase to the tetragonal phase, so its piezoelectric constants can be far from an undistorted one's.", "r²SCAN": -0.62, "HSE06": -1.77}]}, {"quantity": "the polar phase's d33 with its plane clamped, in pm/V", "methods_and_checks": ["DFT, for one domain at 0 K, from structures that the learned potential PET-MAD proposed. Each functional has its own relaxations. Signs are for an axis along the polarisation, as counted from the fluorite structure. This quantity wasn't checked against measurements in HfO2 or ZrO2."], "members": [{"member": "n = 0 (Hf32O64)", "r²SCAN+rVV10": -3.42, "r²SCAN": -3.1, "PBEsol": -3.42, "LDA": -3.64, "HSE06": -3.11}, {"member": "n = 1 (Hf31SrO63)", "r²SCAN+rVV10": -3.6, "r²SCAN": -3.25, "PBEsol": -3.55, "LDA": -3.81, "HSE06": -3.22}, {"member": "n = 2 (Hf30Sr2O62)", "r²SCAN": -3.47, "PBEsol": -3.75, "LDA": -4.06, "HSE06": -3.34}, {"member": "n = 3 (Hf29Sr3O61)", "note": "In every method the polar cell lies 27 to 31% of the way from the pure phase to the tetragonal phase, so its piezoelectric constants can be far from an undistorted one's. The polar phase's softest strain has a modulus of 60 GPa in r²SCAN+rVV10, 52 GPa in r²SCAN and 2 GPa in HSE06, so the constants d that involve it are uncertain.", "r²SCAN": -2.12, "HSE06": -60.09}]}, {"quantity": "the tetragonal phase's mean static permittivity", "methods_and_checks": ["DFT, for one domain at 0 K, from structures that the learned potential PET-MAD proposed. Each functional has its own relaxations. Against measurements, the static permittivity of stress-free cells in r²SCAN+rVV10 had errors of −31 to +145% (8 values) in HfO2 and its alloys and −11 to +27% (6 values) in ZrO2 and its alloys."], "members": [{"member": "n = 0 (Hf32O64)", "r²SCAN+rVV10": 79.6, "r²SCAN": 122.1, "PBEsol": 85.4, "LDA": 56.2, "HSE06": 81.3}, {"member": "n = 1 (Hf31SrO63)", "note": "In every method the tetragonal cell has distorted with the cell's own period, and only 26 to 33% of the Hf and Zr that could have eight bonds keep them. That can halve its permittivity. The tetragonal phase's atoms moved further after its cell was relaxed, which leaves a stress of 0.6 GPa in r²SCAN+rVV10.", "r²SCAN+rVV10": 29.2, "PBEsol": 29.0, "LDA": 29.8}, {"member": "n = 2 (Hf30Sr2O62)", "note": "In every method the tetragonal cell has distorted with the cell's own period, and only 27 to 40% of the Hf and Zr that could have eight bonds keep them. That can halve its permittivity. The tetragonal phase's ions don't respond linearly to fields of ±1 MV/cm in r²SCAN+rVV10, so its linear values may hold only for much smaller ones.", "r²SCAN+rVV10": 33.6, "r²SCAN": 29.9, "PBEsol": 32.4, "LDA": 35.3, "HSE06": 28.7}, {"member": "n = 3 (Hf29Sr3O61)", "note": "In every method the tetragonal cell has distorted with the cell's own period, and only 28 to 33% of the Hf and Zr that could have eight bonds keep them. That can halve its permittivity.", "r²SCAN+rVV10": 26.4, "r²SCAN": 29.0, "PBEsol": 28.0, "LDA": 25.8, "HSE06": 27.0}], "agreement": {"margin": 0.6, "all methods": {"on_each_member's_sign": {"agree": 4, "disagree": 0}, "on_each_pair's_order": {"agree": 6, "disagree": 0}}, "PBEsol against r²SCAN+rVV10": {"on_each_member's_sign": {"agree": 4, "disagree": 0}, "on_each_pair's_order": {"agree": 6, "disagree": 0}, "mean_difference": 1.5, "mean_absolute_difference_as_percent_of_the_mean_size": 5.2, "mean_absolute_difference_in_changes_between_members_as_percent_of_their_mean_size": 13.9}, "LDA against r²SCAN+rVV10": {"on_each_member's_sign": {"agree": 4, "disagree": 0}, "on_each_pair's_order": {"agree": 6, "disagree": 0}, "mean_difference": -5.42, "mean_absolute_difference_as_percent_of_the_mean_size": 15.6, "mean_absolute_difference_in_changes_between_members_as_percent_of_their_mean_size": 46.6}, "r²SCAN against r²SCAN+rVV10": {"on_each_member's_sign": {"agree": 3, "disagree": 0}, "on_each_pair's_order": {"agree": 3, "disagree": 0}, "mean_difference": 13.8, "mean_absolute_difference_as_percent_of_the_mean_size": 35.0, "mean_absolute_difference_in_changes_between_members_as_percent_of_their_mean_size": 86.8}, "HSE06 against r²SCAN+rVV10": {"on_each_member's_sign": {"agree": 3, "disagree": 0}, "on_each_pair's_order": {"agree": 3, "disagree": 0}, "mean_difference": -0.867, "mean_absolute_difference_as_percent_of_the_mean_size": 5.2, "mean_absolute_difference_in_changes_between_members_as_percent_of_their_mean_size": 12.4}}}, {"quantity": "the monoclinic phase's mean static permittivity", "methods_and_checks": ["DFT, for one domain at 0 K, from structures that the learned potential PET-MAD proposed. Each functional has its own relaxations. Against measurements, the static permittivity of stress-free cells in r²SCAN+rVV10 had errors of −31 to +145% (8 values) in HfO2 and its alloys and −11 to +27% (6 values) in ZrO2 and its alloys."], "members": [{"member": "n = 0 (Hf32O64)", "r²SCAN+rVV10": 17.3, "r²SCAN": 17.6, "PBEsol": 18.2, "LDA": 17.5, "HSE06": 17.0}, {"member": "n = 1 (Hf31SrO63)", "r²SCAN+rVV10": 17.4, "r²SCAN": 17.8, "PBEsol": 18.4, "LDA": 17.5, "HSE06": 17.1}, {"member": "n = 2 (Hf30Sr2O62)", "r²SCAN+rVV10": 17.6, "r²SCAN": 18.1, "PBEsol": 18.6, "LDA": 18.4, "HSE06": 17.5}, {"member": "n = 3 (Hf29Sr3O61)", "r²SCAN+rVV10": 17.3, "r²SCAN": 17.7, "PBEsol": 18.1, "LDA": 17.2, "HSE06": 17.1}], "agreement": {"margin": 0.2, "all methods": {"on_each_member's_sign": {"agree": 4, "disagree": 0}, "on_each_pair's_order": {"agree": 2, "disagree": 0, "too_close_to_tell": 4}}, "r²SCAN against r²SCAN+rVV10": {"on_each_member's_sign": {"agree": 4, "disagree": 0}, "on_each_pair's_order": {"agree": 2, "disagree": 0, "too_close_to_tell": 4}, "mean_difference": 0.4, "mean_absolute_difference_as_percent_of_the_mean_size": 2.3, "mean_absolute_difference_in_changes_between_members_as_percent_of_their_mean_size": null}, "PBEsol against r²SCAN+rVV10": {"on_each_member's_sign": {"agree": 4, "disagree": 0}, "on_each_pair's_order": {"agree": 2, "disagree": 0, "too_close_to_tell": 4}, "mean_difference": 0.925, "mean_absolute_difference_as_percent_of_the_mean_size": 5.3, "mean_absolute_difference_in_changes_between_members_as_percent_of_their_mean_size": null}, "LDA against r²SCAN+rVV10": {"on_each_member's_sign": {"agree": 4, "disagree": 0}, "on_each_pair's_order": {"agree": 2, "disagree": 0, "too_close_to_tell": 4}, "mean_difference": 0.25, "mean_absolute_difference_as_percent_of_the_mean_size": 1.7, "mean_absolute_difference_in_changes_between_members_as_percent_of_their_mean_size": null}, "HSE06 against r²SCAN+rVV10": {"on_each_member's_sign": {"agree": 4, "disagree": 0}, "on_each_pair's_order": {"agree": 2, "disagree": 0, "too_close_to_tell": 4}, "mean_difference": -0.225, "mean_absolute_difference_as_percent_of_the_mean_size": 1.3, "mean_absolute_difference_in_changes_between_members_as_percent_of_their_mean_size": null}}}]}